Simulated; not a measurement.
{"formula": "V2O5", "space_group": "P2_1/c", "property": "spin–orbit splittings at the band edges", "method": {"name": "r²SCAN with spin–orbit coupling", "program": "dft", "known_error": "In our tests on 11 semiconductors with no atom heavier than tellurium, r²SCAN's split-off energies were typically 5% under the measured ones (in Carrier and Wei, arXiv:cond-mat/0403409), while its gaps are usually too narrow, and its spin splittings have had only one test against measurement (Sakano et al., arXiv:1205.3005)."}, "notes": ["The bands, and so the gap, were made self-consistent with spin–orbit coupling, with no atom moved.", "The crystal has an inversion, which with time reversal keeps every level twofold, so no band's spins are split.", "The remaining notes are on the crystal's structure and ground state.", "In our tests on thirteen oxides of pentavalent V, the gap in r²SCAN was from 13% narrower than the measured one to 30% wider, and more often wider."], "caution": "The crystal's structure or ground state is in some doubt; see the notes after the results.", "structure": {"cell": {"a": 5.078, "b": 5.363, "c": 7.907, "beta": 114.57}, "sites": [["V", "4e", 0.2901, 0.0352, 0.219], ["O", "2a", 0, 0, 0], ["O", "4e", 0.1864, 0.5587, 0.8712], ["O", "4e", 0.4305, 0.1573, 0.7801]], "relaxed_in": "r²SCAN+rVV10", "starting_structure": "a calculated one from the Alexandria database"}, "values": {"r²SCAN_gap_without_the_coupling_eV": 2.45, "r²SCAN_gap_with_the_coupling_eV": 2.45, "valence_top_at": "Γ", "conduction_bottom_at": "Γ", "valence_spin_splitting_meV": 0, "valence_spin_splitting_coefficient_α_eV_Å": 0, "conduction_spin_splitting_meV": 0, "conduction_spin_splitting_coefficient_α_eV_Å": 0}, "measured": ["Measured on V2O5 (Pmmn): band gap 2.24 eV (single crystal, semiconducting state).", "Measured on V2O5 (Pmmn): band gap 2.3 eV.", "Measured on V2O5 (orthorhombic layered (Pmmn)): optical gap 2.3 eV (single crystal, 300 K, transmission EELS)."], "ground_state": {"method": "r²SCAN+rVV10", "program": "dft", "energy_above_hull_meV_per_atom": 63, "magnetic_order": "none"}, "notes_on_the_results": {"notes": ["Without the coupling, neither edge is a threefold level that lies clear of the other bands, so no split-off energy is given.", "The remaining notes are on the crystal's structure and ground state.", "The crystal lies 63 meV per atom above another structure of this formula, one from our own calculations in space group P4/n.", "Another structure of this formula, a measured one (COD 2020756) in space group Pmmn, lies 49 meV per atom below the crystal."]}, "run_times": {"this_property": ["r²SCAN single point, 2 runs (14 atoms): 7 s (48 k-points) and 15 s (200 k-points) on 4 vCPUs (AMD EPYC).", "r²SCAN single point with band energies (14 atoms, 48 k-points, bands at 120 k-points): 6 s on 16 vCPUs (AMD EPYC).", "r²SCAN single point with band energies (14 atoms, 48 k-points, bands at 20 k-points): 8 s on 4 vCPUs (AMD EPYC).", "r²SCAN+SOC single point with band energies (14 atoms, 48 k-points, with a search for the band edges over many further k-points): 9 s on 16 vCPUs (AMD EPYC).", "Together these used 6.0 vCPU-minutes."]}}